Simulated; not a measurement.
{"material": "amorphous Si₃N₄", "defect": "As in place of N", "method": "These results are calculated by density functional theory, in the hybrid HSE06 unless a key names another functional. The film is modelled by 6 periodic cells, with no surface, which were chosen from 32 for a low energy, a wide gap and few dangling bonds. First learned NEP potentials quenched them from the melt at about 20 K/ps and a chosen density, with springs against gas molecules, and the learned PET-MAD-S 1.6 annealed those. r²SCAN then aged each by keeping whichever of over 100 local disturbances lowered it, and r²SCAN+rVV10 relaxed it to zero stress. Plain r²SCAN then relaxed its atoms once more. Each site is a random N atom of a cell. The film only relaxes about the defect, and isn't melted or annealed with it, so an impurity that was there during growth may be bonded otherwise. Our plane-wave PAW DFT code relaxed each charge at fixed volume and spin, first in r²SCAN (500 eV) from distorted starts and from the neighbouring charges' structures, and then in HSE06 (450 eV) from the best of those, at Γ. Spin–orbit coupling and zero-point motion are left out. Charged cells have Kumagai and Oba's correction, and vertical levels that of Gake et al., both in our own code, with the film's dielectric constants from perturbation theory in r²SCAN, at Γ in one to three of its cells.", "known_error": "In our tests, mostly on vacancies, H and main-group guests in oxides and nitrides, a site's thermodynamic level in HSE06 moved by 0.05 eV in VASP at the same structures (root mean square), by 0.2 in a cell four times as large, and by 0.2 with 60% more starts, which moved a mean of six sites by 0.1. Most hardly moved, and a few by 1 eV or more. Those starts moved HSE06's vertical levels by 0.4 eV, and formation energies in both HSE06 and r²SCAN by 0.2, apart from two sites in Si₃N₄. Where we compared them, HSE06's gaps of such cells lay from about 1.5 eV under measured ones (SiO₂ and AlN) to about 1 over (Nb₂O₅), so whether a level near an edge is in a real film's gap isn't settled.", "check_against_measurements": "We found no measured level of an identified defect in an amorphous nitride. In HSE06, eleven vertical levels in amorphous oxides were 0.9 eV from measured absorption, photoemission and detrapping energies (root mean square), which misses our bar of 0.6, though an absorption also has the attraction that these leave out. The error in a change was 1.2 eV, against 2.1 for predicting none. HSE06's thermodynamic levels in two silicate glasses failed against redox potentials in melts: under 80% of pairs were in order, and changes were worse than predicting none. A melt compensates each charge and these cells don't, and the errors follow the defect's charge, by about 1 eV for each unit.", "warnings": ["Some of these results are doubtful; see the notes after them."], "definitions": "A level is the Fermi level at which two relaxed charges are equal in energy, whatever barrier lies between them. A vertical level keeps the atoms of its first charge, and has no attraction between electron and hole. Each method's edges are its own highest filled and lowest empty levels of the same cell with nothing added. They can be tail states, and they and the film's own traps can lie on the miscoordinated atoms that a fast quench leaves. U is the level at which a charge gains an electron less that at which it loses one. It is given only at sites where every carrier is on or beside the defect, so its mean needn't be the difference of the mean levels. A carrier counts as spread if under about half of it lies in a sphere of 15 atoms' volume. So small a cell can't hold a shallow, hydrogen-like state. A state with no unpaired electron is spin-restricted. Each method has its own state of each charge, which is the lowest that it found, except that one with a spread carrier has to be 0.7 eV lower to count, and one with a carrier trapped elsewhere 0.5 eV. Charges that weren't tried can be lower, as the film itself can trap further carriers. A bond is any contact within 0.45 Å of the covalent radii's sum that no third atom bridges at over 80°. Formation energies have the Fermi level at the method's own valence edge, and exchange atoms with black As and N₂ molecules. They leave out what the glass itself gained, where undoing the defect shows a gain. An atom's spin or share is that in its Voronoi cell.", "charges_tried": ["+1", "0", "−1"], "site": "1 of 6", "place_angstrom": [0.66, 5.0, 5.82], "bonds_of_the_N_that_was_there_in_r2scan": "Si at 1.69, Si at 1.72, Si at 1.72 Å", "the_host_cells_atoms_by_number_of_bonds_in_r2scan": {"N": {"2": 2, "3": 59, "4": 3}, "Si": {"4": 47, "5": 1}}, "structure_before_relaxing_made_from_the_r2scan_host": {"lattice_angstrom": [[10.575, -0.064, 0.261], [-0.064, 10.598, 0.263], [0.263, 0.264, 11.013]], "positions_angstrom": {"N1": [5.86, 10.84, 11.1], "N2": [1.04, 10.21, 10.11], "N3": [1.37, 6.85, 0.72], "N4": [6.43, 2.37, 1.78], "N5": [6.8, 9.66, 8.43], "N6": [8.39, 6.2, 10.45], "N7": [9.11, 1.7, 3.11], "N8": [3.41, 5.21, 10.64], "N9": [2.42, 2.71, 6.55], "N10": [6.67, 8.37, 11.04], "N11": [2.14, 8.82, 8.37], "N12": [4.31, 4.57, 7.54], "N13": [10.57, 7.93, 3.21], "N14": [2.46, 6.14, 8.75], "N15": [5.8, 4.85, 0.33], "N16": [7.61, 4.13, 3.67], "N17": [10.26, 10.36, 1.89], "N18": [6.0, 1.8, 7.98], "N19": [4.03, 0.7, 6.29], "N20": [7.78, 2.88, 6.27], "N21": [1.61, 2.52, 3.01], "N22": [7.38, 2.46, 10.07], "N23": [8.38, 9.47, 3.97], "N24": [6.26, 0.21, 5.34], "N25": [8.85, 6.24, 7.53], "N26": [10.48, 2.3, 5.57], "N27": [8.78, 1.52, 8.12], "N28": [8.35, 6.68, 4.36], "N29": [3.2, 0.76, 8.81], "N30": [2.04, 1.33, 0.42], "N31": [7.31, 10.53, 1.84], "N32": [10.16, 8.44, 5.83], "N33": [1.06, 0.19, 6.83], "N34": [1.49, 5.61, 3.24], "N35": [4.04, 6.52, 1.69], "N36": [0.43, 5.0, 10.42], "N37": [5.37, 7.15, 4.33], "N38": [10.44, 2.09, 10.45], "N39": [3.53, 3.65, 1.97], "N40": [6.86, 6.54, 2.11], "N41": [10.54, 3.8, 8.13], "N42": [7.3, 8.27, 6.18], "N43": [0.49, 6.99, 7.58], "N44": [6.46, 5.39, 5.93], "N45": [9.54, 5.72, 2.01], "N46": [3.12, 4.54, 4.73], "N47": [3.68, 8.89, 10.78], "N48": [2.29, 3.32, 9.22], "N49": [8.63, 10.54, 10.34], "N50": [7.07, 4.43, 8.45], "N51": [9.64, 9.11, 8.41], "N52": [4.94, 8.86, 2.1], "N53": [4.69, 2.59, 10.42], "N54": [8.99, 0.14, 5.95], "N55": [4.15, 0.78, 2.23], "N56": [5.3, 2.98, 5.49], "N57": [2.66, 7.0, 5.89], "N58": [3.76, 9.32, 4.57], "N59": [6.28, 6.78, 8.38], "N60": [2.3, 9.06, 2.24], "N61": [4.75, 8.52, 6.75], "N62": [8.3, 3.71, 0.99], "N63": [0.56, 10.64, 4.13], "Si64": [5.8, 1.62, 9.67], "Si65": [0.72, 9.53, 2.73], "Si66": [7.63, 9.87, 5.49], "Si67": [2.42, 4.09, 3.21], "Si68": [3.72, 9.75, 2.94], "Si69": [4.95, 8.96, 0.35], "Si70": [2.12, 7.3, 7.59], "Si71": [2.7, 9.78, 9.67], "Si72": [0.77, 0.85, 11.01], "Si73": [4.17, 4.9, 0.93], "Si74": [7.39, 2.81, 8.03], "Si75": [10.58, 10.13, 5.98], "Si76": [6.89, 6.89, 5.23], "Si77": [8.92, 1.62, 9.87], "Si78": [9.34, 8.07, 4.35], "Si79": [0.84, 3.38, 6.35], "Si80": [9.26, 5.02, 0.46], "Si81": [5.87, 5.29, 7.54], "Si82": [10.4, 5.42, 7.49], "Si83": [5.35, 7.23, 2.63], "Si84": [7.79, 5.95, 8.82], "Si85": [7.97, 2.89, 2.5], "Si86": [0.63, 3.56, 9.45], "Si87": [6.81, 3.87, 5.22], "Si88": [6.26, 8.34, 7.6], "Si89": [1.91, 5.74, 4.95], "Si90": [9.7, 7.76, 7.34], "Si91": [5.56, 1.5, 6.33], "Si92": [8.32, 10.19, 8.65], "Si93": [6.71, 3.36, 0.37], "Si94": [8.81, 0.06, 2.5], "Si95": [3.34, 4.7, 8.97], "Si96": [7.46, 9.94, 11.36], "Si97": [8.1, 5.7, 3.0], "Si98": [3.16, 2.06, 9.98], "Si99": [0.45, 6.52, 2.19], "Si100": [6.74, 6.39, 0.4], "Si101": [1.89, 6.0, 10.43], "Si102": [9.05, 1.78, 6.37], "Si103": [2.88, 2.01, 1.82], "Si104": [3.81, 3.69, 6.05], "Si105": [0.2, 1.76, 3.68], "Si106": [4.66, 10.0, 5.84], "Si107": [2.61, 1.06, 7.12], "Si108": [0.65, 9.73, 8.48], "Si109": [2.79, 7.73, 1.17], "Si110": [4.08, 7.78, 5.33], "Si111": [5.81, 0.81, 1.54], "As112": [0.66, 5.0, 5.82]}}, "gap_in_hse06_ev": 4.44, "gap_in_r2scan_ev": 3.48, "levels": [{"charges": "+1/0", "above_valence_edge_in_hse06_ev": 0.52, "below_conduction_edge_in_hse06_ev": 3.91, "above_valence_edge_in_r2scan_ev": 0.01}, {"charges": "0/−1", "above_valence_edge_in_hse06_ev": 3.76, "below_conduction_edge_in_hse06_ev": 0.68, "above_valence_edge_in_r2scan_ev": 2.96, "notes_on_hse06": ["Here a carrier lies mainly on the film's atoms beyond the defect's first neighbours at charge −1, in a trap that the film has anyway or that the defect made."]}], "vertical_levels": [{"from_charge": "+1", "to_charge": "0", "above_valence_edge_in_hse06_ev": 1.42, "below_conduction_edge_in_hse06_ev": 3.01}], "states_in_hse06": [{"charge": "+1", "unpaired_electrons": 1, "carriers": "on or beside the defect", "lowest_of_the_charges_tried_at_fermi_levels": "below 0.52 eV", "formation_energy_in_r2scan_ev": 4.38, "correction_included_in_hse06_ev": 0.38, "bonds_of_the_added_As": "Si at 2.27, Si at 2.32, Si at 2.39 Å", "atoms_with_most_spin": [{"atom": "As112", "spin": 0.42}, {"atom": "N26", "spin": 0.19, "from_the_added_atom_angstrom": 2.7, "bonds": "Si at 1.74, Si at 1.74, Si at 1.80 Å"}, {"atom": "N43", "spin": 0.13, "from_the_added_atom_angstrom": 3.0, "bonds": "Si at 1.67, Si at 1.68, Si at 1.71 Å"}], "unpaired_electrons_tried_in_either_method": [1], "starts": {"HSE06": 1, "r²SCAN": 11}, "largest_force_ev_per_angstrom": 0.013, "relaxed_positions_of_atoms_that_moved_over_0.15_angstrom": {"N25": [8.77, 6.34, 7.72], "N34": [1.66, 5.66, 3.08], "N43": [0.48, 6.85, 7.34], "Si82": [10.17, 5.36, 7.59], "Si84": [7.67, 5.99, 8.93], "Si89": [1.98, 5.82, 4.82], "As112": [-0.19, 5.03, 5.1]}}, {"charge": "0", "unpaired_electrons": 0, "lowest_of_the_charges_tried_at_fermi_levels": "above 0.52 eV and below 3.76 eV", "formation_energy_in_r2scan_ev": 4.39, "bonds_of_the_added_As": "Si at 2.24, Si at 2.26, Si at 2.31 Å", "unpaired_electrons_tried_in_either_method": [0], "starts": {"HSE06": 1, "r²SCAN": 8}, "largest_force_ev_per_angstrom": 0.051, "relaxed_positions_of_atoms_that_moved_over_0.15_angstrom": {"N25": [8.78, 6.35, 7.67], "N26": [10.49, 2.08, 5.63], "N34": [1.7, 5.69, 3.07], "Si82": [10.21, 5.4, 7.5], "Si89": [1.95, 5.85, 4.83], "As112": [-0.14, 5.01, 5.05]}}, {"charge": "−1", "unpaired_electrons": 1, "carriers": "some trapped elsewhere in the film", "lowest_of_the_charges_tried_at_fermi_levels": "above 3.76 eV", "formation_energy_in_r2scan_ev": 7.35, "correction_included_in_hse06_ev": 0.01, "bonds_of_the_added_As": "Si at 2.24, Si at 2.26, Si at 2.31 Å", "atoms_with_most_spin": [{"atom": "Si111", "spin": 0.56, "from_the_added_atom_angstrom": 6.9, "bonds": "N at 1.70, N at 1.83, N at 1.87 Å"}, {"atom": "N31", "spin": 0.1, "from_the_added_atom_angstrom": 7.0, "bonds": "Si at 1.71, Si at 1.71, Si at 1.87 Å"}], "other_minima": [{"uncorrected_energy_over_this_in_hse06_ev": 0.48, "unpaired_electrons": 1}], "unpaired_electrons_tried_in_either_method": [1], "starts": {"HSE06": 3, "r²SCAN": 13}, "largest_force_ev_per_angstrom": 0.018, "relaxed_positions_of_atoms_that_moved_over_0.15_angstrom": {"N1": [5.86, 10.73, 10.89], "N25": [8.78, 6.36, 7.67], "N26": [10.5, 2.08, 5.63], "N34": [1.7, 5.7, 3.07], "Si82": [10.22, 5.4, 7.5], "Si89": [1.95, 5.85, 4.84], "Si111": [5.93, 0.82, 2.2], "As112": [-0.13, 5.01, 5.05]}}], "notes_on_the_results": {"warnings": ["In Si₃N₄, in both HSE06 and r²SCAN, a longer search lowered a few sites of defects in place of N by 2 eV or more, as the network rebonded about them, so these formation energies are the least settled."]}}